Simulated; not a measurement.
{"step": "PtCl2(CO)2* + Si* → PtCl(CO)2* + SiCl*", "covered_by": "Si*, 25 in the cell, or 15.8 a nm²", "face": "PtSi(011)", "about": "Part of a network of reactions for the thermal atomic layer deposition of PtSi on itself. The slab was cut from the crystal at rev-vdW-DF2's lattice (a = 5.657, b = 3.626, c = 5.967 Å), and is 8.2 Å thick, with its lowest 50% of atoms held and Si outermost. In rev-vdW-DF2 it had the lowest surface energy of 37 endings of 9 low-index faces that aren't polar, each in its smallest cell, at chemical potentials midway between those of the film's equilibria with its two neighbouring solids. In rev-vdW-DF2's tests of this slab with Cl, CO and an adatom, a finer k-mesh than the energies' moved an energy of adsorption by up to 0.02 eV (1.4%), and more held layers by 0.11 eV (9.7%), where the percentages are of those energies' mean size.", "method": "Plane-wave PAW DFT in our DFT code. rev-vdW-DF2 made the structures and vibrations, from starts that learned potentials proposed, and r²SCAN+rVV10, optB88-vdW and RPBE are single points on those structures. optB88-vdW is close kin to rev-vdW-DF2, so their agreement shows little. RPBE has no dispersion, so it binds large fragments too weakly, to the slab and to each other. A star marks what is adsorbed. Energies are electronic, with no zero-point energy unless they say so. PET-MAD ran with D3 dispersion. The slab is Pt48Si48, with its lowest 48 atoms held, in a cell of 1.58 nm² by 27.5 Å, with a dipole correction. Its k-mesh is 2×2 shifted for structures and 2×2 shifted for energies, which are extrapolated from a Gaussian smearing of 0.2 eV. Each energy had a search for lower electronic states. rev-vdW-DF2's also tested for a magnet, and the other methods have spin only where it found one. In a bond or a structure the slab's atoms are marked (s) and the layer's (l), and z is from the slab's highest atom under the layer alone. Atoms count as bonded within 1.22 times the sum of their covalent radii plus 0.1 Å, and hollows of different stacking aren't told apart. Wavenumbers are with the slab held still, so by the reduced mass the stretch of a bond to one of its atoms is too low, by up to about half where that atom is much the lighter. The layer is held still too, so the stretch of a heavy atom's bond to one of its light atoms can be several times too low. The layer serves as the surface. Its atoms stay near their places in the lowest arrangement found in which all touch the slab, and none of the slab's moves by over about 1.8 Å. Each energy is taken against that layer alone. Whatever the equation names is added to the whole layer. Whether such a layer would form, or last at a process's temperature, isn't tested here. Each reactant and product is at its lowest found, in a cell of its own with the whole layer.", "the_layer_alone_in_rev-vdW-DF2": {"copies_by_their_bonds": {"Si to 1 Pt and 1 Si": 13, "Si to 1 Si": 7, "Si to 1 Pt and 2 Si": 2, "Si to 2 Pt and 1 Si": 2, "no bond to the slab": 1}, "contacts_of_bonding_length_between_copies": {"Si–Si": 39}, "it_rebuilds_the_face": "It moves atoms of the slab by up to about 0.8 Å."}, "search": "The learned potential PET-MAD began 36 scans and 80 guesses with the bonds half made, and refined the lowest. DFT tried 2 of its lowest paths, and a lower one may exist. Moves between sites are taken to be faster than the step.", "known_errors": ["Against 15 barriers of small molecules on Ru, Rh, Ir and NiAl, derived from measurements (three are those of functionals that match molecular beams, one of them RPBE), the mean absolute error was 0.41 eV (46% of the mean size) in rev-vdW-DF2, 0.50 (55%) in r²SCAN+rVV10, 0.35 (39%) in optB88-vdW and 0.16 (18%) in RPBE. On average rev-vdW-DF2 put the 7 from the gas 0.56 eV (77%) too low, the 5 splittings on the surface 0.29 eV (31%) too low and the 3 recombinations 0.28 eV (22%) too high. In rev-vdW-DF2, 29 differences between them of over 0.2 eV (0.87 on average) were 58% off, and 86% had the right sign. So rev-vdW-DF2 missed our pass mark (0.2 eV and 25%, with differences under 50% off and 85% right in sign). RPBE met it. Trends between faces are barely tested. No measured case had a halogen, a precursor or a large ligand, or was on Mo or a silicide.", "In all 26 whole reactions that were checked against tabulated enthalpies (of metal halides, carbonyls and RuO₄), all four methods put the way from the gaseous precursor to the film too far uphill, by a mean 1.6 to 1.9 eV a molecule (47% to 57% of the mean size). Their spread doesn't show this error, and how it's shared among the steps is unknown.", "That check is of clean faces. Among spectators only two values were checked, water's binding among O on Ru and CO's barrier to burning among O on Rh (with 0.44 of a layer, against the measured 0.5), and the mean absolute error was 0.18 eV (20% of the mean size) in rev-vdW-DF2, 0.33 (37%) in r²SCAN+rVV10, 0.18 (21%) in optB88-vdW and 0.27 (30%) in RPBE. These are too few for a pass.", "A lower arrangement may exist. A fragment that is no step's reactant has seldom had such a start.", "Of 161 random states and tops on covered faces, a search twice as long from another seed found one lower by over 0.1 eV for 29 (18%), by 1.12 eV at most, and only a higher one for 25. It found one for 1 of the 2 that had none.", "In 14 random cases with no spin in the narrower cells, VASP's r²SCAN+rVV10 gave the saddles' heights over their two ends within 0.008 eV of this program's on average (1.0% of their mean size), and 0.04 eV at worst."], "outcome": "The top is a saddle that was converged on DFT's forces, with a negative curvature along its mode. DFT relaxations from its two sides gave the structures before and after it. Those could stop at 0.05 eV/Å, so either may be a shelf and no true minimum. It's the highest point of a path of several stages, not all of which DFT followed.", "top_above_the_reactants_eV": {"covered": {"rev-vdW-DF2": 1.09, "r²SCAN+rVV10": 1.18, "optB88-vdW": 1.03, "RPBE": 1.19, "range": "0.16 eV, 14% of their mean size (0.15 eV without RPBE)"}, "clean": {"r²SCAN+rVV10": 0.04, "RPBE": 0.32}}, "rates": {"about": "By transition-state theory, at kT/h over the highest in free energy of the top and the two sides, with no tunnelling, diffusion or count of equivalent paths. Where two fragments meet, a constant is per site, and is to be multiplied by both coverages. The adsorbate's atoms vibrate harmonically on a rigid slab, with imaginary modes and those under 50 cm⁻¹ raised to that, which understates the entropy of what is loosely bound. They leave out the layer's own vibrations and the entropy of its arrangements. The products apart have no energy here, so no rise to them is counted.", "°C": [200, 300, 400], "forward": {"rev-vdW-DF2_zero_point_change_to_the_top_eV": -0.04, "rev-vdW-DF2_prefactor_over_the_top_at_300_°C_per_s": "1.0e+13", "log10_rate_constant_per_s": {"rev-vdW-DF2": [1.8, 3.8, 5.2], "r²SCAN+rVV10": [0.8, 3.0, 4.5], "optB88-vdW": [2.4, 4.3, 5.6], "RPBE": [0.7, 2.9, 4.4], "range": [1.7, 1.4, 1.2], "range_without_RPBE": [1.6, 1.3, 1.1]}}}, "in_rev-vdW-DF2": {"apart": {"PtCl2(CO)2*": "Pt to 2 Si; C to 1 Si (×2); Cl to 1 Si (×2)", "Si*": "Si to 3 Si"}, "along_the_path": {"before": {"eV_against_the_top_on_the_structures_mesh": -0.07, "parting_Pt1–Cl7_Å": 2.37, "forming_Cl7–Si8_Å": 2.71, "bonded": "Pt to 1 Si; C to 1 Si; O to 1 Si; Si to 3 Si"}, "top": {"eV_against_the_top_on_the_structures_mesh": 0.0, "parting_Pt1–Cl7_Å": 2.6, "forming_Cl7–Si8_Å": 2.29, "bonded": "Pt to 1 Si; C to 1 Si; O to 1 Si; Si to 3 Si"}, "after": {"eV_against_the_top_on_the_structures_mesh": -1.94, "parting_Pt1–Cl7_Å": 3.69, "forming_Cl7–Si8_Å": 2.08, "bonded": "Pt to 1 Si; C to 1 Si; O to 1 Si; Cl to 1 Si; Si to 3 Si"}}, "at_the_top": {"bonds_to_the_slab_Å": {"Pt1–Si(l)": [2.38], "C2–Si(l)": [1.92], "O3–Si(l)": [1.75], "Si8–Si(l)": [2.31, 2.37, 2.44]}, "own_bonds_Å": {"Pt1–C2": 2.02, "C2–O3": 1.35, "Pt1–C4": 1.95, "C4–O5": 1.15, "Pt1–Cl6": 2.52, "Pt1–Cl7": 2.6, "Cl7–Si8": 2.29}, "bader_charge_e": -1.94, "bader_charges_e": {"Pt1": 0.17, "C2": -0.23, "O3": -1.3, "C4": 1.02, "O5": -1.09, "Cl6": -0.49, "Cl7": -0.56, "Si8": 0.54}, "work_function_eV": {"the_layer_alone": 4.58, "with_it": 5.05}, "wavenumbers_cm-1": "92i 31 43 55 62 68 89 109 111 146 191 255 265 279 301 333 362 401 414 447 503 697 1036 2039", "structure_Å": "Pt1 0.00 0.00 4.56; C2 1.70 0.17 3.49; O3 2.63 -0.79 3.65; C4 -1.60 -0.14 5.65; O5 -2.56 -0.28 6.26; Cl6 0.26 -2.51 4.56; Cl7 -0.10 2.60 4.72; Si8 -0.33 4.41 3.35; Si(l) -0.86 -0.47 2.38; Si(l) 1.90 1.35 1.99; Si(l) 2.93 -1.82 2.26; Si(l) -0.83 6.46 2.13; Si(l) -1.81 3.63 1.74; Si(l) 1.03 3.55 1.62"}}, "notes": ["The equation's Si* is a further atom on the whole layer, which is often bound more weakly than the layer's own, and its coverage isn't the layer's. Handing the same piece to the layer's own atoms is another step, the plain splitting.", "Past the top further bonds part, to give Pt(CO)2* + SiCl* + Cl*, so the path doesn't end at the equation's products.", "The two faces' tops are bound in unlike ways, so their difference includes a change of path."], "doubts": ["Some of these results are doubtful; see the notes after them."], "notes_on_the_results": {"doubts": ["PtCl2(CO)2* moves an atom of the slab or the layer by 1.01 Å, so it doesn't simply lie on the face as that was cut.", "In rev-vdW-DF2 3 of 5 starts of PtCl2(CO)2* didn't stay as they were. The lowest of those became Pt(CO)2* + 2 Cl*, 1.56 eV below the given state, which may be short-lived.", "PtCl2(CO)2* on the clean face has a pose 0.34 eV lower in rev-vdW-DF2 that counts as broken, though its Pt–Cl distance is only 2.81 Å, so its energy depends on where a bond is taken to end.", "In rev-vdW-DF2 4 of 5 starts of PtCl2(CO)2* on the clean face didn't stay as they were. The lowest of those became Pt(CO)2* + 2 Cl*, 2.18 eV below the given state, which may be short-lived.", "On PET-MAD 97 of 112 starts of PtCl2(CO)2* on the clean face broke up, so it may split as it lands. Its state is only the lowest that stayed whole.", "The top moves distant atoms of the slab or the layer by up to 0.74 Å, so its energy may include a change of the face itself.", "The new bond has already formed in the minimum before this top. DFT didn't follow the way there, so the barrier may be too low."]}, "run_times": ["a search for a fragment's layers with the learned potential PET-MAD (124 atoms): 2,722 s on 16 vCPUs (AMD EPYC).", "anneals by molecular dynamics, and relaxations with a learned potential, and not DFT (121 atoms): 119 s on one shared H100.", "relaxations with a learned potential, and not DFT (121 atoms): 1 s on one shared H100.", "rev-vdW-DF2 relaxation of a slab in our DFT code, 5 runs (121 atoms): 138 to 180 s each on 16 vCPUs (AMD EPYC).", "rev-vdW-DF2 single point on a slab in our DFT code, with a search for lower electronic states, 4 runs (121 to 129 atoms): 43 to 1,208 s each on 16 vCPUs (AMD EPYC, Intel Xeon).", "a search for a fragment's poses with the learned potential PET-MAD (128 atoms): 1,804 s on 16 vCPUs (AMD EPYC).", "a search for a step's saddles with the learned potential PET-MAD (129 atoms): 5,578 s on 16 vCPUs (Intel Xeon).", "rev-vdW-DF2 search for a saddle and its ends in our DFT code, with the learned potential PET-MAD choosing the steps (129 atoms): 8,615 s on 16 vCPUs (Intel Xeon).", "r²SCAN+rVV10 single point on a slab in our DFT code, with a search for lower electronic states, 2 runs (121 to 129 atoms): 187 to 398 s each on 16 vCPUs (AMD EPYC, Intel Xeon).", "optB88-vdW single point on a slab in our DFT code, with a search for lower electronic states, 2 runs (121 to 129 atoms): 41 to 140 s each on 16 vCPUs (AMD EPYC, Intel Xeon).", "RPBE single point on a slab in our DFT code, with a search for lower electronic states, 2 runs (121 to 129 atoms): 62 to 70 s each on 16 vCPUs (Intel Xeon).", "rev-vdW-DF2 force constants of an adsorbate by finite differences in our DFT code, 2 runs (129 atoms): 963 to 1,300 s each on 16 vCPUs (Intel Xeon)."]}